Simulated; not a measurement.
{"material": "amorphous Sc₀.₉Al₀.₁O₁.₂₉N₀.₁₄ on 4H-SiC", "family": "amorphous insulators on GaN and silicon carbide", "design": {"channel": "4H-SiC", "host": "Sc", "guest": "Al", "share": 0.1, "nitrogen": 0.1}, "what": "one periodic stack of amorphous Sc₀.₉Al₀.₁O₁.₂₉N₀.₁₄ and 4H-SiC(0001), with two interfaces", "formula": "Al4Sc37C120H24N7O63Si120", "method": "Quenched from the melt with the learned potential PET-MAD, and partly relaxed in r²SCAN with the channel's inner planes held. The barriers use this stack's line-up, HSE06 edges for the channel, and dielectric-dependent PBE0 edges for the vibrating glass. The channel is two mirrored halves, whose backs are capped with hydrogen and face each other across a gap.", "check_against_measurements": {"summary": "Barriers for holes were compared with 18 photoemission values from three groups, mostly of simple oxides on GaN. A change of insulator within one group's values was 0.63 eV off, against 1.03 eV for predicting no change, but among the metal oxides alone it was hardly better than predicting no change. Barriers for electrons failed the same check (1.6 eV off, no better than no change), and oxynitrides, the interface's own dipole and the other properties are unchecked.", "properties": {"barrier for holes": {"bar": "missed, with an error in a change of 0.63 eV, where 0.5 was allowed and predicting no change gives 1.03", "least_change_taken_as_resolved": "0.65 eV"}}, "failed": {"barrier for electrons": "an error in a change of 1.63 eV, against a bar of 0.50 and 1.60 for predicting no change"}}, "known_limit": "Against 12 measured cases on GaN and SiC, ten of this method's conduction edges were within about 0.8 eV, as often high as low. MgO's was about 3 eV too low, and that of an oxide of Al and Ti 1.5 eV too high. So a change in the barrier for electrons between insulators was no better than predicting none.", "caveats": ["By our own rule, a cell is partly crystallised if its cations' strongest Bragg peak is over half a perfect crystal's. Glassy ones have 0.15 to 0.4 of it, and some lie between.", "The hybrid's gaps of these glasses can miss those of real films by about 2 eV either way. Silica's is 9.9 eV against a measured 8.9 (Afanas'ev and Stesmans, 2000), and MgO's barriers on GaN are 2.3 eV for holes and 0.1 for electrons, against a measured 1.2 and 2.8 (Supardan and colleagues, 2019)."], "quench_ps": 13.8, "partly_crystallised": false, "strongest_bragg_peak_of_the_cations": 0.308, "barriers_ev": {"electrons": 0.249, "holes": 1.618}, "r2scan_gap_at_one_k_point_ev": 2.662, "largest_force_left_ev_angstrom": 0.099, "structure_from_learned_potential": {"lattice_angstrom": [[9.228, 5.328, 0.0], [-9.228, 5.328, 0.0], [0.0, 0.0, 43.719]], "sites_fractional": [["Si", 0.9988, 0.5035, 0.6261], ["Si", 0.1671, 0.8382, 0.6272], ["Si", 0.0007, 0.0058, 0.6276], ["Si", 0.1694, 0.3379, 0.6275], ["Si", 0.3313, 0.6685, 0.6274], ["Si", 0.3349, 0.1699, 0.628], ["Si", 0.5002, 0.5048, 0.6285], ["Si", 0.6666, 0.8379, 0.6278], ["Si", 0.4991, 0.0026, 0.6278], ["Si", 0.6667, 0.3367, 0.627], ["Si", 0.8326, 0.6727, 0.6278], ["Si", 0.8329, 0.1714, 0.6273], ["C", 0.1654, 0.6704, 0.6129], ["C", 0.3328, 0.003, 0.6128], ["C", 0.1682, 0.1701, 0.6132], ["C", 0.3337, 0.5035, 0.6127], ["C", 0.499, 0.8355, 0.6134], ["C", 0.5003, 0.3365, 0.6134], ["C", 0.6665, 0.6708, 0.6129], ["C", 0.834, 0.005, 0.6134], ["C", 0.6666, 0.1697, 0.6128], ["C", 0.8325, 0.5043, 0.6129], ["C", 0.0005, 0.8381, 0.6133], ["C", 0.0008, 0.3366, 0.613], ["Si", 0.1665, 0.6674, 0.5694], ["Si", 0.3331, 0.0006, 0.5695], ["Si", 0.1671, 0.1672, 0.5697], ["Si", 0.3336, 0.5006, 0.5696], ["Si", 0.4998, 0.8334, 0.5698], ["Si", 0.4999, 0.3338, 0.5698], ["Si", 0.6664, 0.6673, 0.5697], ["Si", 0.8334, 0.0008, 0.5696], ["Si", 0.6665, 0.167, 0.5695], ["Si", 0.8328, 0.5008, 0.5694], ["Si", 0.0, 0.8343, 0.5696], ["Si", 0.0002, 0.3337, 0.5694], ["C", 0.1667, 0.5, 0.555], ["C", 0.3333, 0.8333, 0.555], ["C", 0.1667, 1.0, 0.555], ["C", 0.3333, 0.3333, 0.555], ["C", 0.5, 0.6667, 0.555], ["C", 0.5, 0.1667, 0.555], ["C", 0.6667, 0.5, 0.555], ["C", 0.8333, 0.8333, 0.555], ["C", 0.6667, 1.0, 0.555], ["C", 0.8333, 0.3333, 0.555], ["C", 0.0, 0.6667, 0.555], ["C", 0.0, 0.1667, 0.555], ["Si", 0.1667, 0.5, 0.5116], ["Si", 0.3333, 0.8333, 0.5116], ["Si", 0.1667, 1.0, 0.5116], ["Si", 0.3333, 0.3333, 0.5116], ["Si", 0.5, 0.6667, 0.5116], ["Si", 0.5, 0.1667, 0.5116], ["Si", 0.6667, 0.5, 0.5116], ["Si", 0.8333, 0.8333, 0.5116], ["Si", 0.6667, 1.0, 0.5116], ["Si", 0.8333, 0.3333, 0.5116], ["Si", 0.0, 0.6667, 0.5116], ["Si", 0.0, 0.1667, 0.5116], ["C", 0.1667, 0.6667, 0.4972], ["C", 0.3333, 0.0, 0.4972], ["C", 0.1667, 0.1667, 0.4972], ["C", 0.3333, 0.5, 0.4972], ["C", 0.5, 0.8333, 0.4972], ["C", 0.5, 0.3333, 0.4972], ["C", 0.6667, 0.6667, 0.4972], ["C", 0.8333, 0.0, 0.4972], ["C", 0.6667, 0.1667, 0.4972], ["C", 0.8333, 0.5, 0.4972], ["C", 0.0, 0.8333, 0.4972], ["C", 0.0, 0.3333, 0.4972], ["Si", 0.1667, 0.6667, 0.454], ["Si", 0.3333, 0.0, 0.454], ["Si", 0.1667, 0.1667, 0.454], ["Si", 0.3333, 0.5, 0.454], ["Si", 0.5, 0.8333, 0.454], ["Si", 0.5, 0.3333, 0.454], ["Si", 0.6667, 0.6667, 0.454], ["Si", 0.8333, 0.0, 0.454], ["Si", 0.6667, 0.1667, 0.454], ["Si", 0.8333, 0.5, 0.454], ["Si", 0.0, 0.8333, 0.454], ["Si", 0.0, 0.3333, 0.454], ["C", 1.0, 0.5, 0.4398], ["C", 0.1667, 0.8333, 0.4398], ["C", 0.0, 0.0, 0.4398], ["C", 0.1667, 0.3333, 0.4398], ["C", 0.3333, 0.6667, 0.4398], ["C", 0.3333, 0.1667, 0.4398], ["C", 0.5, 0.5, 0.4398], ["C", 0.6667, 0.8333, 0.4398], ["C", 0.5, 1.0, 0.4398], ["C", 0.6667, 0.3333, 0.4398], ["C", 0.8333, 0.6667, 0.4398], ["C", 0.8333, 0.1667, 0.4398], ["Si", 1.0, 0.5, 0.3965], ["Si", 0.1667, 0.8333, 0.3965], ["Si", 0.0, 0.0, 0.3965], ["Si", 0.1667, 0.3333, 0.3965], ["Si", 0.3333, 0.6667, 0.3965], ["Si", 0.3333, 0.1667, 0.3965], ["Si", 0.5, 0.5, 0.3965], ["Si", 0.6667, 0.8333, 0.3965], ["Si", 0.5, 1.0, 0.3965], ["Si", 0.6667, 0.3333, 0.3965], ["Si", 0.8333, 0.6667, 0.3965], ["Si", 0.8333, 0.1667, 0.3965], ["C", 0.1667, 0.6667, 0.382], ["C", 0.3333, 0.0, 0.382], ["C", 0.1667, 0.1667, 0.382], ["C", 0.3333, 0.5, 0.382], ["C", 0.5, 0.8333, 0.382], ["C", 0.5, 0.3333, 0.382], ["C", 0.6667, 0.6667, 0.382], ["C", 0.8333, 0.0, 0.382], ["C", 0.6667, 0.1667, 0.382], ["C", 0.8333, 0.5, 0.382], ["C", 0.0, 0.8333, 0.382], ["C", 0.0, 0.3333, 0.382], ["H", 0.1667, 0.6667, 0.3576], ["H", 0.3333, 0.0, 0.3576], ["H", 0.1667, 0.1667, 0.3576], ["H", 0.3333, 0.5, 0.3576], ["H", 0.5, 0.8333, 0.3576], ["H", 0.5, 0.3333, 0.3576], ["H", 0.6667, 0.6667, 0.3576], ["H", 0.8333, 0.0, 0.3576], ["H", 0.6667, 0.1667, 0.3576], ["H", 0.8333, 0.5, 0.3576], ["H", 0.0, 0.8333, 0.3576], ["H", 0.0, 0.3333, 0.3576], ["Si", 0.9971, 0.4938, 0.9995], ["Si", 0.1653, 0.8289, 0.0001], ["Si", 0.0075, 0.0002, 0.9981], ["Si", 0.1669, 0.3306, 0.9998], ["Si", 0.3328, 0.6634, 0.9977], ["Si", 0.3374, 0.1674, 0.9995], ["Si", 0.5022, 0.4965, 0.9991], ["Si", 0.6698, 0.8282, 0.9962], ["Si", 0.4987, 0.9954, 0.9994], ["Si", 0.6695, 0.3305, 0.9992], ["Si", 0.838, 0.6631, 0.0007], ["Si", 0.8296, 0.1607, 0.9997], ["C", 0.1657, 0.662, 0.0134], ["C", 0.333, 0.9977, 0.0135], ["C", 0.1703, 0.1664, 0.014], ["C", 0.335, 0.4979, 0.0133], ["C", 0.5017, 0.8292, 0.0128], ["C", 0.5033, 0.3321, 0.0138], ["C", 0.6686, 0.6637, 0.0129], ["C", 0.8359, 0.9965, 0.0124], ["C", 0.6656, 0.1633, 0.0142], ["C", 0.8336, 0.4958, 0.0148], ["C", 0.0014, 0.8325, 0.0143], ["C", 0.9983, 0.3281, 0.0135], ["Si", 0.1667, 0.6658, 0.0571], ["Si", 0.3333, 0.9996, 0.0573], ["Si", 0.1672, 0.1666, 0.0573], ["Si", 0.3339, 0.5, 0.057], ["Si", 0.5005, 0.8324, 0.0566], ["Si", 0.5006, 0.3333, 0.0573], ["Si", 0.6667, 0.6666, 0.0569], ["Si", 0.8336, 0.9991, 0.0566], ["Si", 0.6664, 0.1661, 0.0574], ["Si", 0.8333, 0.4991, 0.0577], ["Si", 0.0002, 0.8336, 0.0575], ["Si", 0.9995, 0.3323, 0.0573], ["C", 0.1667, 0.5, 0.0719], ["C", 0.3333, 0.8333, 0.0719], ["C", 0.1667, 1.0, 0.0719], ["C", 0.3333, 0.3333, 0.0719], ["C", 0.5, 0.6667, 0.0719], ["C", 0.5, 0.1667, 0.0719], ["C", 0.6667, 0.5, 0.0719], ["C", 0.8333, 0.8333, 0.0719], ["C", 0.6667, 1.0, 0.0719], ["C", 0.8333, 0.3333, 0.0719], ["C", 0.0, 0.6667, 0.0719], ["C", 0.0, 0.1667, 0.0719], ["Si", 0.1667, 0.5, 0.1152], ["Si", 0.3333, 0.8333, 0.1152], ["Si", 0.1667, 1.0, 0.1152], ["Si", 0.3333, 0.3333, 0.1152], ["Si", 0.5, 0.6667, 0.1152], ["Si", 0.5, 0.1667, 0.1152], ["Si", 0.6667, 0.5, 0.1152], ["Si", 0.8333, 0.8333, 0.1152], ["Si", 0.6667, 1.0, 0.1152], ["Si", 0.8333, 0.3333, 0.1152], ["Si", 0.0, 0.6667, 0.1152], ["Si", 0.0, 0.1667, 0.1152], ["C", 0.1667, 0.6667, 0.1296], ["C", 0.3333, 0.0, 0.1296], ["C", 0.1667, 0.1667, 0.1296], ["C", 0.3333, 0.5, 0.1296], ["C", 0.5, 0.8333, 0.1296], ["C", 0.5, 0.3333, 0.1296], ["C", 0.6667, 0.6667, 0.1296], ["C", 0.8333, 0.0, 0.1296], ["C", 0.6667, 0.1667, 0.1296], ["C", 0.8333, 0.5, 0.1296], ["C", 0.0, 0.8333, 0.1296], ["C", 0.0, 0.3333, 0.1296], ["Si", 0.1667, 0.6667, 0.1728], ["Si", 0.3333, 0.0, 0.1728], ["Si", 0.1667, 0.1667, 0.1728], ["Si", 0.3333, 0.5, 0.1728], ["Si", 0.5, 0.8333, 0.1728], ["Si", 0.5, 0.3333, 0.1728], ["Si", 0.6667, 0.6667, 0.1728], ["Si", 0.8333, 0.0, 0.1728], ["Si", 0.6667, 0.1667, 0.1728], ["Si", 0.8333, 0.5, 0.1728], ["Si", 0.0, 0.8333, 0.1728], ["Si", 0.0, 0.3333, 0.1728], ["C", 1.0, 0.5, 0.1871], ["C", 0.1667, 0.8333, 0.1871], ["C", 0.0, 0.0, 0.1871], ["C", 0.1667, 0.3333, 0.1871], ["C", 0.3333, 0.6667, 0.1871], ["C", 0.3333, 0.1667, 0.1871], ["C", 0.5, 0.5, 0.1871], ["C", 0.6667, 0.8333, 0.1871], ["C", 0.5, 1.0, 0.1871], ["C", 0.6667, 0.3333, 0.1871], ["C", 0.8333, 0.6667, 0.1871], ["C", 0.8333, 0.1667, 0.1871], ["Si", 1.0, 0.5, 0.2304], ["Si", 0.1667, 0.8333, 0.2304], ["Si", 0.0, 0.0, 0.2304], ["Si", 0.1667, 0.3333, 0.2304], ["Si", 0.3333, 0.6667, 0.2304], ["Si", 0.3333, 0.1667, 0.2304], ["Si", 0.5, 0.5, 0.2304], ["Si", 0.6667, 0.8333, 0.2304], ["Si", 0.5, 1.0, 0.2304], ["Si", 0.6667, 0.3333, 0.2304], ["Si", 0.8333, 0.6667, 0.2304], ["Si", 0.8333, 0.1667, 0.2304], ["C", 0.1667, 0.6667, 0.2448], ["C", 0.3333, 0.0, 0.2448], ["C", 0.1667, 0.1667, 0.2448], ["C", 0.3333, 0.5, 0.2448], ["C", 0.5, 0.8333, 0.2448], ["C", 0.5, 0.3333, 0.2448], ["C", 0.6667, 0.6667, 0.2448], ["C", 0.8333, 0.0, 0.2448], ["C", 0.6667, 0.1667, 0.2448], ["C", 0.8333, 0.5, 0.2448], ["C", 0.0, 0.8333, 0.2448], ["C", 0.0, 0.3333, 0.2448], ["H", 0.1667, 0.6667, 0.2693], ["H", 0.3333, 0.0, 0.2693], ["H", 0.1667, 0.1667, 0.2693], ["H", 0.3333, 0.5, 0.2693], ["H", 0.5, 0.8333, 0.2693], ["H", 0.5, 0.3333, 0.2693], ["H", 0.6667, 0.6667, 0.2693], ["H", 0.8333, 0.0, 0.2693], ["H", 0.6667, 0.1667, 0.2693], ["H", 0.8333, 0.5, 0.2693], ["H", 0.0, 0.8333, 0.2693], ["H", 0.0, 0.3333, 0.2693], ["O", 0.7088, 0.5912, 0.7815], ["N", 0.091, 0.0232, 0.8995], ["Sc", 0.7399, 0.7498, 0.813], ["Sc", 0.0463, 0.3646, 0.7478], ["O", 0.5256, 0.7041, 0.7863], ["Sc", 0.2513, 0.1786, 0.8738], ["O", 0.1657, 0.3312, 0.9619], ["Sc", 0.3808, 0.8232, 0.8943], ["O", 0.6727, 0.8007, 0.8562], ["O", 0.7358, 0.1271, 0.8506], ["Sc", 0.8048, 0.0148, 0.6992], ["Sc", 0.8225, 0.5304, 0.7488], ["O", 0.6523, 0.5169, 0.7228], ["O", 0.8323, 0.1859, 0.6658], ["O", 0.4336, 0.9225, 0.855], ["O", 0.979, 0.4813, 0.962], ["O", 0.676, 0.8488, 0.6652], ["N", 0.3355, 0.3398, 0.7214], ["O", 0.8303, 0.8491, 0.7153], ["Sc", 0.4909, 0.8315, 0.7529], ["O", 0.9493, 0.7756, 0.8306], ["N", 0.889, 0.6779, 0.9014], ["O", 0.6934, 0.3167, 0.9007], ["O", 0.1766, 0.0144, 0.7181], ["O", 0.155, 0.2002, 0.8348], ["Sc", 0.3055, 0.1762, 0.7522], ["O", 0.197, 0.8208, 0.9046], ["Sc", 0.5139, 0.5375, 0.7564], ["Sc", 0.5624, 0.1347, 0.873], ["Sc", 0.0905, 0.004, 0.8117], ["O", 0.403, 0.1462, 0.9014], ["O", 0.3499, 0.1741, 0.9614], ["O", 0.6489, 0.9956, 0.7279], ["Sc", 0.7643, 0.0024, 0.877], ["O", 0.8813, 0.9384, 0.7913], ["O", 0.4956, 0.6668, 0.7239], ["O", 0.1647, 0.5141, 0.7179], ["Sc", 0.0551, 0.8455, 0.8753], ["Sc", 0.6105, 0.4006, 0.8093], ["O", 0.5852, 0.5146, 0.9037], ["O", 0.3137, 0.8297, 0.7231], ["Sc", 0.7407, 0.2137, 0.8103], ["Sc", 0.9881, 0.6046, 0.8208], ["O", 0.8364, 0.6881, 0.6653], ["Sc", 0.3134, 0.625, 0.8088], ["Al", 0.6498, 0.9814, 0.9455], ["O", 0.5679, 0.047, 0.7841], ["N", 0.5012, 0.5082, 0.6673], ["Sc", 0.0607, 0.1695, 0.9275], ["Sc", 0.165, 0.459, 0.8758], ["Sc", 0.385, 0.9854, 0.8142], ["Sc", 0.732, 0.6857, 0.9336], ["Sc", 0.1533, 0.6599, 0.6931], ["Sc", 0.2183, 0.9987, 0.9339], ["Sc", 0.0278, 0.653, 0.9318], ["Sc", 0.1503, 0.1828, 0.6964], ["Sc", 0.511, 0.5915, 0.8678], ["O", 0.1669, 0.8389, 0.6658], ["Sc", 0.8562, 0.3205, 0.9286], ["N", 0.6768, 0.8306, 0.9562], ["Sc", 0.9937, 0.8446, 0.6952], ["O", 0.4807, 0.1706, 0.7253], ["O", 0.1351, 0.1709, 0.778], ["O", 0.598, 0.9765, 0.9058], ["O", 0.8346, 0.356, 0.7221], ["O", 0.9871, 0.4965, 0.6644], ["O", 0.4921, 0.0059, 0.6645], ["O", 0.3188, 0.7921, 0.7854], ["O", 0.0383, 0.0139, 0.961], ["O", 0.8857, 0.2137, 0.7798], ["O", 0.0239, 0.4814, 0.904], ["Al", 0.9455, 0.0908, 0.7666], ["O", 0.211, 0.4506, 0.7827], ["O", 0.1529, 0.5955, 0.8398], ["O", 0.0078, 0.6086, 0.7762], ["O", 0.8515, 0.6573, 0.9632], ["O", 0.363, 0.6286, 0.8941], ["O", 0.5041, 0.4891, 0.9604], ["O", 0.2207, 0.9916, 0.8441], ["O", 0.5312, 0.199, 0.8312], ["O", 0.8105, 0.4302, 0.8343], ["O", 0.5048, 0.9936, 0.9619], ["O", 0.3398, 0.17, 0.6662], ["Sc", 0.7529, 0.5043, 0.8765], ["O", 0.6384, 0.5437, 0.8422], ["Sc", 0.3325, 0.51, 0.6946], ["Sc", 0.5071, 0.3482, 0.6947], ["N", 0.9837, 0.163, 0.726], ["O", 0.3226, 0.6494, 0.9604], ["O", 0.7068, 0.3413, 0.776], ["O", 0.8092, 0.1496, 0.9613], ["O", 0.6735, 0.329, 0.9613], ["Sc", 0.3324, 0.4937, 0.9364], ["Al", 0.2485, 0.3305, 0.8055], ["Al", 0.8356, 0.344, 0.682], ["O", 0.1759, 0.3385, 0.665], ["O", 0.3107, 0.6571, 0.6648], ["O", 0.0031, 0.014, 0.6657], ["O", 0.8947, 0.1664, 0.9057], ["N", 0.2338, 0.3364, 0.901], ["Sc", 0.6642, 0.6827, 0.6927], ["O", 0.1576, 0.8246, 0.9625], ["Sc", 0.5231, 0.3159, 0.9318], ["O", 0.3418, 0.4854, 0.8374], ["Sc", 0.168, 0.7995, 0.7565], ["Sc", 0.3557, 0.0042, 0.6946], ["Sc", 0.6559, 0.1745, 0.7456], ["O", 0.2327, 0.9856, 0.7817], ["O", 0.0088, 0.6928, 0.7208], ["O", 0.4155, 0.3493, 0.7873], ["O", 0.679, 0.3397, 0.6654]]}, "structure_after_r2scan": {"lattice_angstrom": [[9.228, 5.328, 0.0], [-9.228, 5.328, 0.0], [0.0, 0.0, 43.719]], "sites_fractional": [["Si", 0.9975, 0.5017, 0.6261], ["Si", 0.166, 0.8366, 0.6272], ["Si", 0.9996, 0.0045, 0.6276], ["Si", 0.1679, 0.3363, 0.6274], ["Si", 0.3301, 0.667, 0.6275], ["Si", 0.3336, 0.1683, 0.6279], ["Si", 0.499, 0.5032, 0.6285], ["Si", 0.6654, 0.8366, 0.6276], ["Si", 0.4984, 0.0015, 0.6278], ["Si", 0.6657, 0.3352, 0.6269], ["Si", 0.8317, 0.6711, 0.6277], ["Si", 0.8317, 0.17, 0.6272], ["C", 0.1643, 0.6689, 0.613], ["C", 0.3321, 0.0017, 0.613], ["C", 0.1672, 0.1689, 0.6133], ["C", 0.3326, 0.5023, 0.6128], ["C", 0.4979, 0.8343, 0.6134], ["C", 0.4995, 0.3351, 0.6135], ["C", 0.6658, 0.6698, 0.613], ["C", 0.8329, 0.0038, 0.6134], ["C", 0.6656, 0.1684, 0.6128], ["C", 0.8316, 0.5031, 0.6129], ["C", 0.9997, 0.837, 0.6134], ["C", 0.9998, 0.3353, 0.6131], ["Si", 0.1662, 0.667, 0.5694], ["Si", 0.3329, 0.0003, 0.5696], ["Si", 0.167, 0.1669, 0.5697], ["Si", 0.3335, 0.5004, 0.5696], ["Si", 0.4995, 0.8331, 0.5698], ["Si", 0.4998, 0.3335, 0.5698], ["Si", 0.6662, 0.667, 0.5697], ["Si", 0.8332, 0.0007, 0.5697], ["Si", 0.6663, 0.1667, 0.5695], ["Si", 0.8327, 0.5006, 0.5694], ["Si", 1.0, 0.8341, 0.5697], ["Si", 0.0, 0.3335, 0.5695], ["C", 0.1667, 0.5, 0.555], ["C", 0.3333, 0.8333, 0.555], ["C", 0.1667, 1.0, 0.555], ["C", 0.3333, 0.3333, 0.555], ["C", 0.5, 0.6667, 0.555], ["C", 0.5, 0.1667, 0.555], ["C", 0.6667, 0.5, 0.555], ["C", 0.8333, 0.8333, 0.555], ["C", 0.6667, 1.0, 0.555], ["C", 0.8333, 0.3333, 0.555], ["C", 0.0, 0.6667, 0.555], ["C", 0.0, 0.1667, 0.555], ["Si", 0.1667, 0.5, 0.5116], ["Si", 0.3333, 0.8333, 0.5116], ["Si", 0.1667, 1.0, 0.5116], ["Si", 0.3333, 0.3333, 0.5116], ["Si", 0.5, 0.6667, 0.5116], ["Si", 0.5, 0.1667, 0.5116], ["Si", 0.6667, 0.5, 0.5116], ["Si", 0.8333, 0.8333, 0.5116], ["Si", 0.6667, 1.0, 0.5116], ["Si", 0.8333, 0.3333, 0.5116], ["Si", 0.0, 0.6667, 0.5116], ["Si", 0.0, 0.1667, 0.5116], ["C", 0.1667, 0.6667, 0.4972], ["C", 0.3333, 0.0, 0.4972], ["C", 0.1667, 0.1667, 0.4972], ["C", 0.3333, 0.5, 0.4972], ["C", 0.5, 0.8333, 0.4972], ["C", 0.5, 0.3333, 0.4972], ["C", 0.6667, 0.6667, 0.4972], ["C", 0.8333, 0.0, 0.4972], ["C", 0.6667, 0.1667, 0.4972], ["C", 0.8333, 0.5, 0.4972], ["C", 0.0, 0.8333, 0.4972], ["C", 0.0, 0.3333, 0.4972], ["Si", 0.1667, 0.6667, 0.454], ["Si", 0.3333, 0.0, 0.454], ["Si", 0.1667, 0.1667, 0.454], ["Si", 0.3333, 0.5, 0.454], ["Si", 0.5, 0.8333, 0.454], ["Si", 0.5, 0.3333, 0.454], ["Si", 0.6667, 0.6667, 0.454], ["Si", 0.8333, 0.0, 0.454], ["Si", 0.6667, 0.1667, 0.454], ["Si", 0.8333, 0.5, 0.454], ["Si", 0.0, 0.8333, 0.454], ["Si", 0.0, 0.3333, 0.454], ["C", 1.0, 0.5, 0.4398], ["C", 0.1667, 0.8333, 0.4398], ["C", 0.0, 0.0, 0.4398], ["C", 0.1667, 0.3333, 0.4398], ["C", 0.3333, 0.6667, 0.4398], ["C", 0.3333, 0.1667, 0.4398], ["C", 0.5, 0.5, 0.4398], ["C", 0.6667, 0.8333, 0.4398], ["C", 0.5, 1.0, 0.4398], ["C", 0.6667, 0.3333, 0.4398], ["C", 0.8333, 0.6667, 0.4398], ["C", 0.8333, 0.1667, 0.4398], ["Si", 1.0, 0.5, 0.3965], ["Si", 0.1667, 0.8333, 0.3965], ["Si", 0.0, 0.0, 0.3965], ["Si", 0.1667, 0.3333, 0.3965], ["Si", 0.3333, 0.6667, 0.3965], ["Si", 0.3333, 0.1667, 0.3965], ["Si", 0.5, 0.5, 0.3965], ["Si", 0.6667, 0.8333, 0.3965], ["Si", 0.5, 1.0, 0.3965], ["Si", 0.6667, 0.3333, 0.3965], ["Si", 0.8333, 0.6667, 0.3965], ["Si", 0.8333, 0.1667, 0.3965], ["C", 0.1667, 0.6667, 0.382], ["C", 0.3333, 0.0, 0.382], ["C", 0.1667, 0.1667, 0.382], ["C", 0.3333, 0.5, 0.382], ["C", 0.5, 0.8333, 0.382], ["C", 0.5, 0.3333, 0.382], ["C", 0.6667, 0.6667, 0.382], ["C", 0.8333, 0.0, 0.382], ["C", 0.6667, 0.1667, 0.382], ["C", 0.8333, 0.5, 0.382], ["C", 0.0, 0.8333, 0.382], ["C", 0.0, 0.3333, 0.382], ["H", 0.1667, 0.6667, 0.3576], ["H", 0.3333, 0.0, 0.3576], ["H", 0.1667, 0.1667, 0.3576], ["H", 0.3333, 0.5, 0.3576], ["H", 0.5, 0.8333, 0.3576], ["H", 0.5, 0.3333, 0.3576], ["H", 0.6667, 0.6667, 0.3576], ["H", 0.8333, 0.0, 0.3576], ["H", 0.6667, 0.1667, 0.3576], ["H", 0.8333, 0.5, 0.3576], ["H", 0.0, 0.8333, 0.3576], ["H", 0.0, 0.3333, 0.3576], ["Si", 0.9963, 0.4943, 0.9996], ["Si", 0.1647, 0.829, 0.0003], ["Si", 0.0068, 0.0007, 0.9986], ["Si", 0.1665, 0.3306, 0.9999], ["Si", 0.3324, 0.6634, 0.9979], ["Si", 0.3362, 0.1666, 0.9999], ["Si", 0.5013, 0.4963, 0.9993], ["Si", 0.6692, 0.829, 0.9965], ["Si", 0.4989, 0.9957, 0.9996], ["Si", 0.6685, 0.3305, 0.9995], ["Si", 0.8371, 0.6633, 0.0008], ["Si", 0.8299, 0.1616, 0.9999], ["C", 0.1655, 0.6622, 0.0134], ["C", 0.3328, 0.9974, 0.0136], ["C", 0.1699, 0.1667, 0.0143], ["C", 0.3346, 0.4979, 0.0134], ["C", 0.5009, 0.8292, 0.013], ["C", 0.5023, 0.3318, 0.0138], ["C", 0.6679, 0.6637, 0.0129], ["C", 0.8357, 0.9971, 0.0126], ["C", 0.6656, 0.1637, 0.0144], ["C", 0.833, 0.4962, 0.0148], ["C", 0.0007, 0.8325, 0.0144], ["C", 0.9984, 0.3289, 0.0135], ["Si", 0.1665, 0.6658, 0.057], ["Si", 0.3332, 0.9995, 0.0572], ["Si", 0.1672, 0.1667, 0.0574], ["Si", 0.3338, 0.4998, 0.057], ["Si", 0.5003, 0.8322, 0.0566], ["Si", 0.5004, 0.3332, 0.0573], ["Si", 0.6665, 0.6665, 0.0569], ["Si", 0.8335, 0.9991, 0.0567], ["Si", 0.6664, 0.1662, 0.0574], ["Si", 0.8331, 0.4991, 0.0577], ["Si", 1.0, 0.8335, 0.0575], ["Si", 0.9994, 0.3324, 0.0573], ["C", 0.1667, 0.5, 0.0719], ["C", 0.3333, 0.8333, 0.0719], ["C", 0.1667, 1.0, 0.0719], ["C", 0.3333, 0.3333, 0.0719], ["C", 0.5, 0.6667, 0.0719], ["C", 0.5, 0.1667, 0.0719], ["C", 0.6667, 0.5, 0.0719], ["C", 0.8333, 0.8333, 0.0719], ["C", 0.6667, 1.0, 0.0719], ["C", 0.8333, 0.3333, 0.0719], ["C", 0.0, 0.6667, 0.0719], ["C", 0.0, 0.1667, 0.0719], ["Si", 0.1667, 0.5, 0.1152], ["Si", 0.3333, 0.8333, 0.1152], ["Si", 0.1667, 1.0, 0.1152], ["Si", 0.3333, 0.3333, 0.1152], ["Si", 0.5, 0.6667, 0.1152], ["Si", 0.5, 0.1667, 0.1152], ["Si", 0.6667, 0.5, 0.1152], ["Si", 0.8333, 0.8333, 0.1152], ["Si", 0.6667, 1.0, 0.1152], ["Si", 0.8333, 0.3333, 0.1152], ["Si", 0.0, 0.6667, 0.1152], ["Si", 0.0, 0.1667, 0.1152], ["C", 0.1667, 0.6667, 0.1296], ["C", 0.3333, 0.0, 0.1296], ["C", 0.1667, 0.1667, 0.1296], ["C", 0.3333, 0.5, 0.1296], ["C", 0.5, 0.8333, 0.1296], ["C", 0.5, 0.3333, 0.1296], ["C", 0.6667, 0.6667, 0.1296], ["C", 0.8333, 0.0, 0.1296], ["C", 0.6667, 0.1667, 0.1296], ["C", 0.8333, 0.5, 0.1296], ["C", 0.0, 0.8333, 0.1296], ["C", 0.0, 0.3333, 0.1296], ["Si", 0.1667, 0.6667, 0.1728], ["Si", 0.3333, 0.0, 0.1728], ["Si", 0.1667, 0.1667, 0.1728], ["Si", 0.3333, 0.5, 0.1728], ["Si", 0.5, 0.8333, 0.1728], ["Si", 0.5, 0.3333, 0.1728], ["Si", 0.6667, 0.6667, 0.1728], ["Si", 0.8333, 0.0, 0.1728], ["Si", 0.6667, 0.1667, 0.1728], ["Si", 0.8333, 0.5, 0.1728], ["Si", 0.0, 0.8333, 0.1728], ["Si", 0.0, 0.3333, 0.1728], ["C", 1.0, 0.5, 0.1871], ["C", 0.1667, 0.8333, 0.1871], ["C", 0.0, 0.0, 0.1871], ["C", 0.1667, 0.3333, 0.1871], ["C", 0.3333, 0.6667, 0.1871], ["C", 0.3333, 0.1667, 0.1871], ["C", 0.5, 0.5, 0.1871], ["C", 0.6667, 0.8333, 0.1871], ["C", 0.5, 1.0, 0.1871], ["C", 0.6667, 0.3333, 0.1871], ["C", 0.8333, 0.6667, 0.1871], ["C", 0.8333, 0.1667, 0.1871], ["Si", 1.0, 0.5, 0.2304], ["Si", 0.1667, 0.8333, 0.2304], ["Si", 0.0, 0.0, 0.2304], ["Si", 0.1667, 0.3333, 0.2304], ["Si", 0.3333, 0.6667, 0.2304], ["Si", 0.3333, 0.1667, 0.2304], ["Si", 0.5, 0.5, 0.2304], ["Si", 0.6667, 0.8333, 0.2304], ["Si", 0.5, 1.0, 0.2304], ["Si", 0.6667, 0.3333, 0.2304], ["Si", 0.8333, 0.6667, 0.2304], ["Si", 0.8333, 0.1667, 0.2304], ["C", 0.1667, 0.6667, 0.2448], ["C", 0.3333, 0.0, 0.2448], ["C", 0.1667, 0.1667, 0.2448], ["C", 0.3333, 0.5, 0.2448], ["C", 0.5, 0.8333, 0.2448], ["C", 0.5, 0.3333, 0.2448], ["C", 0.6667, 0.6667, 0.2448], ["C", 0.8333, 0.0, 0.2448], ["C", 0.6667, 0.1667, 0.2448], ["C", 0.8333, 0.5, 0.2448], ["C", 0.0, 0.8333, 0.2448], ["C", 0.0, 0.3333, 0.2448], ["H", 0.1667, 0.6667, 0.2693], ["H", 0.3333, 0.0, 0.2693], ["H", 0.1667, 0.1667, 0.2693], ["H", 0.3333, 0.5, 0.2693], ["H", 0.5, 0.8333, 0.2693], ["H", 0.5, 0.3333, 0.2693], ["H", 0.6667, 0.6667, 0.2693], ["H", 0.8333, 0.0, 0.2693], ["H", 0.6667, 0.1667, 0.2693], ["H", 0.8333, 0.5, 0.2693], ["H", 0.0, 0.8333, 0.2693], ["H", 0.0, 0.3333, 0.2693], ["O", 0.7008, 0.5867, 0.7811], ["N", 0.0762, 0.0223, 0.8996], ["Sc", 0.7255, 0.7453, 0.8124], ["Sc", 0.0297, 0.3599, 0.7465], ["O", 0.5123, 0.6928, 0.7857], ["Sc", 0.2371, 0.1774, 0.8737], ["O", 0.1658, 0.3311, 0.9621], ["Sc", 0.3708, 0.823, 0.8961], ["O", 0.6595, 0.7989, 0.8556], ["O", 0.7234, 0.126, 0.8507], ["Sc", 0.7988, 0.0105, 0.6987], ["Sc", 0.8162, 0.5274, 0.7487], ["O", 0.6482, 0.5126, 0.7224], ["O", 0.83, 0.1838, 0.6658], ["O", 0.4193, 0.9199, 0.8565], ["O", 0.9772, 0.4824, 0.9621], ["O", 0.6734, 0.8454, 0.6651], ["N", 0.3336, 0.3373, 0.7216], ["O", 0.8278, 0.8464, 0.7152], ["Sc", 0.4833, 0.8231, 0.7522], ["O", 0.9351, 0.7725, 0.8309], ["N", 0.8745, 0.6748, 0.9017], ["O", 0.6818, 0.3163, 0.901], ["O", 0.173, 0.0117, 0.7179], ["O", 0.1413, 0.1937, 0.8342], ["Sc", 0.2995, 0.1702, 0.7522], ["O", 0.1844, 0.8211, 0.905], ["Sc", 0.5063, 0.5298, 0.7555], ["Sc", 0.5504, 0.1335, 0.8733], ["Sc", 0.0786, 0.9971, 0.8113], ["O", 0.3912, 0.1475, 0.9012], ["O", 0.3469, 0.1723, 0.9617], ["O", 0.6462, 0.9899, 0.7289], ["Sc", 0.7541, 0.0013, 0.8767], ["O", 0.869, 0.9338, 0.7908], ["O", 0.4918, 0.6627, 0.7234], ["O", 0.1615, 0.5111, 0.718], ["Sc", 0.0429, 0.8447, 0.8757], ["Sc", 0.6, 0.3972, 0.809], ["O", 0.5686, 0.5112, 0.9033], ["O", 0.3104, 0.8261, 0.723], ["Sc", 0.7314, 0.2113, 0.8103], ["Sc", 0.9759, 0.6039, 0.8209], ["O", 0.8344, 0.685, 0.6652], ["Sc", 0.2966, 0.6141, 0.808], ["Al", 0.6503, 0.9828, 0.9452], ["O", 0.5586, 0.0453, 0.7849], ["N", 0.4988, 0.5048, 0.6674], ["Sc", 0.0471, 0.169, 0.928], ["Sc", 0.1539, 0.4615, 0.8759], ["Sc", 0.3751, 0.9799, 0.8149], ["Sc", 0.7174, 0.6779, 0.9347], ["Sc", 0.1505, 0.6567, 0.6929], ["Sc", 0.2054, 0.9989, 0.9346], ["Sc", 0.0179, 0.6534, 0.9323], ["Sc", 0.146, 0.1798, 0.6962], ["Sc", 0.4991, 0.5913, 0.867], ["O", 0.1651, 0.8367, 0.6658], ["Sc", 0.847, 0.322, 0.929], ["N", 0.6755, 0.8309, 0.9564], ["Sc", 0.991, 0.8419, 0.6948], ["O", 0.4767, 0.1664, 0.7252], ["O", 0.1249, 0.1616, 0.7774], ["O", 0.5901, 0.9743, 0.9061], ["O", 0.832, 0.3526, 0.7221], ["O", 0.9846, 0.4938, 0.6645], ["O", 0.4921, 0.0043, 0.6648], ["O", 0.3129, 0.7872, 0.7852], ["O", 0.0369, 0.0154, 0.9614], ["O", 0.8695, 0.2054, 0.7785], ["O", 0.0121, 0.4824, 0.9039], ["Al", 0.9358, 0.0861, 0.7659], ["O", 0.1881, 0.438, 0.7829], ["O", 0.1407, 0.5928, 0.8395], ["O", 1.0, 0.6066, 0.7765], ["O", 0.8471, 0.658, 0.9633], ["O", 0.3511, 0.6278, 0.8941], ["O", 0.5032, 0.4901, 0.9604], ["O", 0.2074, 0.9869, 0.8443], ["O", 0.5194, 0.1958, 0.8313], ["O", 0.7978, 0.4286, 0.8342], ["O", 0.5069, 0.9948, 0.9622], ["O", 0.3373, 0.1669, 0.6662], ["Sc", 0.7385, 0.5029, 0.8764], ["O", 0.6237, 0.5404, 0.8415], ["Sc", 0.3291, 0.5068, 0.6942], ["Sc", 0.5051, 0.3437, 0.6941], ["N", 0.9778, 0.1605, 0.7255], ["O", 0.3234, 0.6492, 0.9605], ["O", 0.6997, 0.339, 0.7759], ["O", 0.811, 0.1503, 0.9614], ["O", 0.6705, 0.3289, 0.9614], ["Sc", 0.3277, 0.4928, 0.936], ["Al", 0.2334, 0.3219, 0.8045], ["Al", 0.8331, 0.3414, 0.6819], ["O", 0.1735, 0.3356, 0.665], ["O", 0.3091, 0.655, 0.6649], ["O", 0.0011, 0.0116, 0.6657], ["O", 0.8812, 0.166, 0.9057], ["N", 0.2183, 0.3339, 0.9008], ["Sc", 0.6623, 0.6794, 0.6924], ["O", 0.1558, 0.8253, 0.9627], ["Sc", 0.5167, 0.3132, 0.9321], ["O", 0.3277, 0.4805, 0.8371], ["Sc", 0.1634, 0.7955, 0.7564], ["Sc", 0.353, 0.0009, 0.6941], ["Sc", 0.6508, 0.1687, 0.7463], ["O", 0.2246, 0.9791, 0.7821], ["O", 0.0053, 0.6895, 0.7208], ["O", 0.4038, 0.3447, 0.7871], ["O", 0.677, 0.3372, 0.6654]]}, "definitions": "The barrier for holes is the channel's valence edge less the insulator's, and that for electrons is the insulator's conduction edge less the channel's. By our own rule, the glass's valence edge passes over one filled level for every 20 anions, which in oxides usually puts it 0.2 to 0.7 eV under the highest, and with nitrogen can put it further. Its conduction edge passes over up to as many empty levels that are spread over fewer than ten atoms.", "run_times": ["r²SCAN and HSE06 on the channel's crystal (8 atoms): 8 s on 16 vCPUs (Intel Xeon).", "melt, quench and vibrations of the glass with PET-MAD, 6 runs (107 atoms): 1,516 to 3,002 s each on 4 vCPUs (AMD EPYC, Intel Xeon).", "r²SCAN relaxation of the glass in the DFT code, 6 runs (107 atoms): 101 to 577 s each on 16 vCPUs (AMD EPYC, Intel Xeon).", "levels of the glass in the DFT code, once with HSE06 and twice with dielectric-dependent PBE0, 6 runs (107 atoms): 241 to 368 s each on 16 vCPUs (AMD EPYC).", "melt and quench of the insulator on the channel with PET-MAD, 10 runs (279 atoms): 813 to 1,765 s each on 16 vCPUs (AMD EPYC, Intel Xeon).", "r²SCAN relaxation of the stack in the DFT code, 10 runs (375 atoms): 163 to 303 s each on 16 vCPUs (AMD EPYC, Intel Xeon)."]}